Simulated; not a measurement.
{"property": "adsorption energy", "adsorbate": "H2O2", "adsorbate_name": "hydrogen peroxide", "adsorbate_formula": "H2O2", "surface": "bare cubic TaN(100), distorted", "series": ["Adsorption of oxidants on bare cubic TaN(100), distorted, changing the oxidant"], "definition": "The energy of the slab with one adsorbate, less those of the relaxed clean slab and the free adsorbate, so that a negative one means binding. It has no zero-point, thermal or spin–orbit term.", "method": "Plane-wave PAW DFT in our DFT code, with a dipole correction and Gaussian smearing of 0.2 eV, extrapolated to none. r²SCAN+rVV10 relaxed the slabs at a cutoff of 570 eV with a Γ-centred 3×3 mesh. rev-vdW-DF2, vdW-DF2 and RPBE each relaxed the lowest structure and its references again, with no search of its own (so a looser form may be lower in it) and with the slab scaled to its own lattice, at 510 eV (570 for vdW-DF2). VASP 6.6.1 repeated the main single points at 600 eV, from two starts of the spins and with a free moment. Its slabs had real-space projectors, and each of their starts began with a rough run in RPBE. The free adsorbate is in a box, at Γ with 0.01 eV of smearing. Our DFT code's cutoffs are the middle of a smooth edge, and its single points have its search for lower electronic states. The slab's runs have no spin.", "slab": "The slab was cut from the bulk crystal, with 3 atomic layers. The lowest is held at the bulk's places. The best arrangements from annealing with the learned potential PET-MAD-S were at most 0.01 eV lower in DFT. Its cell has 48 Ta and 48 N, and one adsorbate on one side, which is 0.65 per nm².", "search": "The learned potential PET-MAD with D3 and another learned potential proposed poses from 208 starts and 48 further moves. DFT took a few steps in 12 trials, and went on to relax 4. The search was for the whole molecule, and didn't look for its reactions, whose products may lie much lower. Starts were put in contact, so a barrier may lie between the gas and a structure here.", "known_errors": "Against 5 measured energies of small molecules on RuO₂, IrO₂ and TiN, r²SCAN+rVV10 failed our check. It missed them by 0.47 eV on average (41% of their mean), mostly binding too strongly. The other methods' errors in the energies were 31% in rev-vdW-DF2, 17% in vdW-DF2 and 36% in RPBE. Against the RPA on its own structures, on Cu, Ru, Mo and TiN, r²SCAN+rVV10 bound molecules more strongly by 0.42 eV on average (44%, in 38 cases), and atoms and radicals by 0.45 eV (12%, in 17). rev-vdW-DF2 did so by 21% and 13%. In 70 random cases, two searches that were at least as thorough as this one differed by over 0.05 eV in five (by up to 1.2 eV, or about 50%), and in a sixth only one of them found a minimum with the molecule whole. So a lower structure is missed in a few per cent or more. In 25 cases, 1.3 to 2 times the area moved the energy by 0.02 eV on average (1%), and 0.19 at most. On ten metallic faces two more held layers moved CO's and O's energies by 0.06 eV on average (2%), and by 0.13 at most. ", "notes": ["Real cubic TaN has vacancies. This perfect, thin slab distorts, which lifts one top N in four and lowers the energy by about 0.17 eV for each top Ta. That pattern is this cell's, not a measured one, and an adsorbate can change it.", "The energies here count from a higher, metastable form."], "adsorption_energy_eV": {"r²SCAN+rVV10": -1.22, "rev-vdW-DF2": null, "vdW-DF2": null, "RPBE": null, "r²SCAN+rVV10 in VASP": -1.23}, "why_null": {"rev-vdW-DF2": "It didn't keep this form in that functional. It is split into O (bonded to the surface's Ta) and H2O (bonded to the surface's Ta). Within the adsorbate 1 O–O and 1 O–H bonds opened and 1 O–H bond formed.", "vdW-DF2": "The slab doesn't keep its form in that functional, where atoms of the clean one moved by up to 1.4 Å.", "RPBE": "It didn't keep this form in that functional. It is split into O (bonded to the surface's Ta) and H2O (bonded to the surface's Ta). Within the adsorbate 1 O–O and 1 O–H bonds opened and 1 O–H bond formed."}, "lower_product_from_another_start": {"about": "So in r²SCAN+rVV10 the whole adsorbate is at best metastable. The barrier to this wasn't calculated and may be high, and other products may lie lower.", "binding": "It is split into 2 × OH (bonded to the surface's Ta). Within the adsorbate 1 O–O bond opened.", "energy_from_the_same_zero_eV": {"r²SCAN+rVV10": -7.2, "rev-vdW-DF2": -6.63, "vdW-DF2": null, "RPBE": -6.03}, "why_null": {"vdW-DF2": "The slab doesn't keep its form in that functional, where atoms of the clean one moved by up to 1.4 Å."}}, "log10_of_the_desorption_rate_per_s": {"about": "Only an estimate, which takes the binding energy for the barrier. Its prefactor of 1e15 per second is assumed, and could be off by two or three powers of ten. Each 0.1 eV of error in the energy is about another, and r²SCAN+rVV10 mostly binds too strongly, so the true rate is probably higher. A reaction may come first.", "150 °C": {"r²SCAN+rVV10": 0}, "300 °C": {"r²SCAN+rVV10": 4}}, "in_r²SCAN+rVV10": {"geometry": {"about": "A bond here is a distance within 0.4 Å of the sum of two covalent radii, or 0.3 Å with H.", "binding": "1 of its O is bonded to 1 Ta of the surface. It donates 1 hydrogen bond.", "bonds_to_the_surface": {"adsorbate O (which had bonds to 1 H and 1 O) to surface Ta (which had 5 N among its neighbours)": {"ang": [2.26], "bond_index_ICOBI": [0.32]}}, "hydrogen_bonds_ang": [{"adsorbate O–H···N": 1.76}], "height_of_its_lowest_O_over_the_outermost_N_ang": 1.56, "its_most_changed_bonds_free_and_adsorbed_ang": {"O–H": [[0.966, 1.005], [0.965, 0.973]], "O–O": [[1.451, 1.463]]}, "angles_free_and_adsorbed_deg": {"at its bonded O": [[100.2], [101.7]]}, "largest_move_in_the_slab_but_for_H_ang": {"N": 0.14}, "shortest_distance_to_its_periodic_images_ang": 10.22}, "parts_of_the_energy_eV": {"straining_the_slab": 0.08, "straining_the_adsorbate": 0.04, "joining_the_two_in_those_shapes": -1.34}, "rVV10's_term_within_the_whole_eV": -0.19, "bader_charges_e": {"net_on_the_adsorbate's_atoms": -0.07, "at_its_closest_bonds_before_and_after": {"adsorbate O (which had bonds to 1 H and 1 O)": [-0.57, -0.69], "surface Ta (which had 5 N among its neighbours)": [1.81, 1.85]}}, "dipole_of_the_free_adsorbate_debye": 1.75, "work_function_clean_and_covered_eV": [3.35, 3.44], "d_band_centre_of_the_clean_site_from_the_fermi_level_eV": {"Ta": 0.54}, "vibrations": {"about": "Harmonic and unscaled. The slab is fixed. Modes against the surface are rough, and those under 100 cm⁻¹ aren't listed.", "free_per_cm": [3758, 3757, 1439, 1333, 942, 377], "adsorbed_per_cm": [3623, 2956, 1533, 1280, 815, 740, 544, 345, 234, 130], "change_of_zero_point_energy_on_adsorption_eV": 0.05}, "structure": {"about": "In Å, from the slab's nearest atom, with z along the outward normal.", "cell_ang": [[12.409, 0.0, 0.0], [0.0, 12.409, 0.0], [0.0, 0.0, 22.0]], "adsorbate": ["O -1.75 1.74 1.46", "O -1.03 0.83 2.35", "H -1.35 2.60 1.70", "H -0.46 0.37 1.66"], "nearest_atoms_of_the_slab": ["N 0.00 0.00 0.00", "Ta -1.48 1.50 -0.77", "N 0.02 3.15 -0.50", "N -3.10 3.14 -0.69", "N -3.17 0.02 -0.68", "Ta -1.44 -1.42 -0.81", "Ta 1.38 1.45 -0.79", "Ta -1.45 4.78 -0.81", "Ta 1.40 -1.40 -0.80", "Ta -4.80 1.65 -0.82"]}}, "orbital_levels_from_the_vacuum_eV": {"about": "An empty level within 1.2 eV of the vacuum is left out.", "r²SCAN+rVV10": {"free_adsorbate": {"highest_filled": -6.84}}}, "runs_below": "They are those on the slab with its adsorbate, and any that ran out of memory. The references' had like inputs, and are left out with their warnings. The first steps were stopped after six on purpose, which our DFT code can call a failure.", "run_times": ["run in our DFT code that needed more memory, 19 runs: 147 to 581 s each on 8 vCPUs (AMD EPYC).", "relaxations with a learned potential, and not DFT (100 atoms): 28 s on one shared H100.", "search for poses with the learned potential PET-MAD-S 1.6.0 and D3 (100 atoms): 493 s on 16 vCPUs (Intel Xeon).", "r²SCAN+rVV10 first steps from several poses in our DFT code, 4 runs (100 atoms): 1,050 to 1,872 s each on 16 vCPUs (AMD EPYC).", "r²SCAN+rVV10 relaxation in our DFT code, 4 runs (100 atoms): 291 to 890 s each on 16 vCPUs (AMD EPYC).", "r²SCAN+rVV10 forces at displaced structures, for vibrations, in our DFT code (100 atoms): 3,376 s on 16 vCPUs (AMD EPYC).", "r²SCAN+rVV10 single point in our DFT code, 3 runs (100 atoms): 402 to 1,085 s each on 16 vCPUs (AMD EPYC, Intel Xeon).", "rev-vdW-DF2 relaxation in our DFT code, 2 runs (100 atoms): 528 to 1,137 s each on 16 vCPUs (AMD EPYC).", "rev-vdW-DF2 single point in our DFT code, 2 runs (100 atoms): 133 to 148 s each on 16 vCPUs (AMD EPYC).", "vdW-DF2 relaxation in our DFT code, 2 runs (100 atoms): 693 to 2,569 s each on 16 vCPUs (AMD EPYC).", "vdW-DF2 single point in our DFT code, 2 runs (100 atoms): 153 to 172 s each on 16 vCPUs (AMD EPYC).", "RPBE relaxation in our DFT code, 2 runs (100 atoms): 721 to 3,998 s each on 8 vCPUs (AMD EPYC).", "RPBE single point in our DFT code, 2 runs (100 atoms): 148 to 149 s each on 16 vCPUs (AMD EPYC)."]}